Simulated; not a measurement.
{"formula": "Cd(IO3)2", "space_group": "P2_12_12_1", "property": "orbital make-up of the electronic states", "method": {"name": "r²SCAN+rVV10, with Löwdin's projections of the states", "program": "our DFT code", "known_error": "In our tests on 61 crystals, our DFT code and VASP agreed within 0.05 eV on a centre and 1 point on a share nine times in ten, but another choice of orbitals often changes a share by 10 to 60% of itself, and typically moves a centre by 0.1 eV, or by 0.3 for an early metal's d and 0.7 for a metal's p."}, "notes": ["Our DFT code projects the states on free atoms' orbitals, made orthogonal by Löwdin's method, and our own script averages over energy, so counts and shares are approximate.", "A shell's centre is the mean energy of the middle 80% of its filled states, over all its element's atoms, and its marks are the means around their 10% and 90% points. Its count includes its share of the bonds, so a formally empty shell has one too.", "What a shell has below the lowest energy that is counted, as in the 2s bands of N, O and F, is left out, so its count can be short.", "In our tests against measurement (in arXiv:1505.05245 and arXiv:2007.11150), r²SCAN put the d states of Zn and Cd 1.6 to 3.2 eV too high.", "Energies are from the valence-band top, and states are counted down to −12 eV, or −17 for Cd 4d. A shell may have gaps between its marks, so its centre is a mean and needn't be a level. Weight in a distant band can pull a mark far out, and the centre too.", "The shares of the highest filled and the lowest empty state are means over any states that are degenerate with them. Those within 0.3 eV can differ, since a flatter band nearby can outweigh that state.", "The rest of the states lies in shells that aren't named, such as most elements' outer s, or in no orbital, as between the atoms. Most metals' empty p shells aren't projected on, so their neighbours' counts and shares take in part of that weight.", "These states are calculated without spin–orbit coupling, which would split I 5p.", "The remaining notes are on the crystal's structure and ground state.", "A real form can lie above another if it is made at high pressure or temperature. DFT can also misrank two forms, as r²SCAN puts rutile above anatase, and hcp Co above bcc.", "The gap in r²SCAN+rVV10 is typically 20 to 30% too narrow, by our tests."], "structure": {"cell": {"a": 5.534, "b": 5.833, "c": 17.258}, "sites": [["Cd", "4a", 0.2071, 0.1744, 0.0936], ["I", "4a", 0.0367, 0.86, 0.9226], ["I", "4a", 0.2492, 0.7239, 0.2896], ["O", "4a", 0.0176, 0.0411, 0.2095], ["O", "4a", 0.0431, 0.4749, 0.837], ["O", "4a", 0.0449, 0.6039, 0.5156], ["O", "4a", 0.108, 0.4936, 0.6627], ["O", "4a", 0.1388, 0.8786, 0.3759], ["O", "4a", 0.2237, 0.1852, 0.5478]], "relaxed_in": "r²SCAN+rVV10", "starting_structure": "a measured one from the Crystallography Open Database"}, "values": {"filled_shells": {"Cd 4d": {"electrons_per_atom": 9.9, "centre_eV": -5.89, "lower_mark_eV": -6.5, "upper_mark_eV": -4.0}, "I 5p": {"electrons_per_atom": 2.2, "centre_eV": -4.94, "lower_mark_eV": -7.5, "upper_mark_eV": -2.0}, "O 2p": {"electrons_per_atom": 5.0, "centre_eV": -2.25, "lower_mark_eV": -5.8, "upper_mark_eV": -0.4}}, "shares_within_0.3_eV_of_the_valence_band_top_percent": {"O 2p": 83, "I 5p": 6, "Cd 4d": 2, "the rest": 9}, "shares_within_0.3_eV_of_the_conduction_band_bottom_percent": {"I 5p": 57, "O 2p": 28, "the rest": 15}, "shares_of_the_highest_filled_state_percent": {"O 2p": 81, "I 5p": 7, "Cd 4d": 2, "the rest": 10}, "shares_of_the_lowest_empty_state_percent": {"I 5p": 58, "O 2p": 27, "the rest": 14}}, "ground_state": {"method": "r²SCAN+rVV10", "program": "our DFT code", "energy_above_hull_meV_per_atom": 6, "magnetic_order": "none"}, "notes_on_the_results": {"notes": ["The remaining notes are on the crystal's structure and ground state.", "The crystal lies 6 meV per atom above another structure of this formula, one from the Materials Project in space group Pca2_1."]}, "run_times": {"this_property": ["Our DFT code, r²SCAN+rVV10 single point with density of states (36 atoms, 75 k-points, 400-point k-mesh for the density of states): 4.1 min on 16 vCPUs (AMD EPYC)."]}}